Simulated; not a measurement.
{"step": "Rh(acac)(CO)2* → Rh(acac)(CO)* + CO*", "covered_by": "O*, 16 in the cell, or 10.2 a nm²", "abbreviations": {"acac": "acetylacetonate, C5H7O2"}, "face": "Rh(111)", "about": "Part of a network of reactions for the thermal atomic layer deposition of Rh on itself. The slab was cut from the crystal at rev-vdW-DF2's lattice (a = 3.811 Å), and is 6.6 Å thick, with its lowest 50% of atoms held. In rev-vdW-DF2's tests of this slab with Cl, CO and an adatom, a finer k-mesh than the energies' moved an energy of adsorption by up to 0.01 eV (0.6%), a wider cell (where the site was the same) by 0.04 eV (2.1%), and more held layers by 0.06 eV (3.0%), where the percentages are of those energies' mean size. The clean slab has no moment in rev-vdW-DF2, but r²SCAN+rVV10 has a magnetic state that is 3 meV an atom lower, which isn't used.", "method": "Plane-wave PAW DFT in our DFT code. rev-vdW-DF2 made the structures and vibrations, from starts that learned potentials proposed, and r²SCAN+rVV10, optB88-vdW and RPBE are single points on those structures. optB88-vdW is close kin to rev-vdW-DF2, so their agreement shows little. RPBE has no dispersion, so it binds large fragments too weakly, to the slab and to each other. A star marks what is adsorbed. Energies are electronic, with no zero-point energy unless they say so. PET-MAD ran with D3 dispersion. The slab is Rh100, with its lowest 50 atoms held, in a cell of 1.57 nm² by 25 Å, with a dipole correction. Its k-mesh is 2×2 shifted for structures and 3×3 for energies, which are extrapolated from a Gaussian smearing of 0.2 eV. Each energy had a search for lower electronic states. rev-vdW-DF2's also tested for a magnet, and the other methods have spin only where it found one. In a bond or a structure the slab's atoms are marked (s) and the layer's (l), and z is from the slab's highest atom under the layer alone. Atoms count as bonded within 1.22 times the sum of their covalent radii plus 0.1 Å, and hollows of different stacking aren't told apart. Wavenumbers are with the slab held still, so by the reduced mass the stretch of a bond to one of its atoms is too low, by up to about half where that atom is much the lighter. The layer is held still too, so the stretch of a heavy atom's bond to one of its light atoms can be several times too low. The layer's copies are spectators, and whatever the equation names is added to them. Every structure has that same count, which stay whole on the slab but are arranged anew, and its energy is taken against the layer alone, as its own search arranged it, which needn't be the lowest way. What is added can squeeze the spectators into the rest of a small cell, which can cost more than on a wide face at this coverage. Only a metal atom that is added, bare or in a complex, may bond to spectators, and not if one of its ligands is their like. Any other bond to one counts as another species, and so as another step. Whether such a layer would form, or last at a process's temperature, isn't tested here. Each reactant and product is at its lowest found, in a cell of its own with the whole layer. But Rh(acac)(CO)2* was sought by landing the free molecule, so a lower form may lie behind a barrier. A path may pass through such a form, and the values still count from the given one.", "the_layer_alone_in_rev-vdW-DF2": {"copies_by_their_bonds": {"O to 3 Rh": 16}}, "search": "The learned potential PET-MAD began 18 scans and 40 guesses with the bonds half made, tried tops in 64 further arrangements of the spectators, and refined the lowest. DFT tried 2 of its lowest paths, and a lower one may exist. Moves between sites, of the spectators too, are taken to be faster than the step.", "known_errors": ["Against 15 barriers of small molecules on Ru, Rh, Ir and NiAl, derived from measurements (three are those of functionals that match molecular beams, one of them RPBE), the mean absolute error was 0.41 eV (46% of the mean size) in rev-vdW-DF2, 0.50 (55%) in r²SCAN+rVV10, 0.35 (39%) in optB88-vdW and 0.16 (18%) in RPBE. On average rev-vdW-DF2 put the 7 from the gas 0.56 eV (77%) too low, the 5 splittings on the surface 0.29 eV (31%) too low and the 3 recombinations 0.28 eV (22%) too high. In rev-vdW-DF2, 29 differences between them of over 0.2 eV (0.87 on average) were 58% off, and 86% had the right sign. So rev-vdW-DF2 missed our pass mark (0.2 eV and 25%, with differences under 50% off and 85% right in sign). RPBE met it. Trends between faces are barely tested. No measured case had a halogen, a precursor or a large ligand, or was on Mo or a silicide.", "In all 26 whole reactions that were checked against tabulated enthalpies (of metal halides, carbonyls and RuO₄), all four methods put the way from the gaseous precursor to the film too far uphill, by a mean 1.6 to 1.9 eV a molecule (47% to 57% of the mean size). Their spread doesn't show this error, and how it's shared among the steps is unknown.", "That check is of clean faces. Among spectators only two values were checked, water's binding among O on Ru and CO's barrier to burning among O on Rh (with 0.44 of a layer, against the measured 0.5), and the mean absolute error was 0.18 eV (20% of the mean size) in rev-vdW-DF2, 0.33 (37%) in r²SCAN+rVV10, 0.18 (21%) in optB88-vdW and 0.27 (30%) in RPBE. These are too few for a pass.", "A lower arrangement may exist. A fragment that is no step's reactant has seldom had such a start.", "Of 161 random states and tops on covered faces, a search twice as long from another seed found one lower by over 0.1 eV for 29 (18%), by 1.12 eV at most, and only a higher one for 25. It found one for 1 of the 2 that had none.", "In 14 random cases with no spin in the narrower cells, VASP's r²SCAN+rVV10 gave the saddles' heights over their two ends within 0.008 eV of this program's on average (1.0% of their mean size), and 0.04 eV at worst."], "outcome": "The top is a saddle that was converged on DFT's forces, with a negative curvature along its mode. DFT relaxations from its two sides gave the structures before and after it. Those could stop at 0.05 eV/Å, so either may be a shelf and no true minimum. It's the highest point of a path of several stages, not all of which DFT followed.", "top_above_the_reactants_eV": {"covered": {"rev-vdW-DF2": 0.33, "r²SCAN+rVV10": 0.17, "optB88-vdW": 0.43, "RPBE": 0.71, "range": "0.54 eV, 132% of their mean size (0.26 eV without RPBE)"}, "clean": {"rev-vdW-DF2": 0.24, "r²SCAN+rVV10": 0.23, "optB88-vdW": 0.25, "RPBE": 0.24}}, "top_above_the_free_molecule_eV": {"covered": {"rev-vdW-DF2": -0.76, "r²SCAN+rVV10": -1.22, "optB88-vdW": -0.97, "RPBE": 1.28, "range": "2.50 eV, 236% of their mean size (0.46 eV without RPBE)", "signs": "differ, but only by RPBE's"}, "clean": {"rev-vdW-DF2": -3.03, "r²SCAN+rVV10": -3.71, "optB88-vdW": -3.02, "RPBE": -0.44}}, "rise_of_the_top_from_the_clean_face_eV": {"rev-vdW-DF2": 2.27, "r²SCAN+rVV10": 2.5, "optB88-vdW": 2.05, "RPBE": 1.72, "range": "0.78 eV, 37% of their mean size (0.45 eV without RPBE)", "signs": "agree"}, "rates": {"about": "By transition-state theory, at kT/h over the highest in free energy of the top and the two sides, with no tunnelling, diffusion or count of equivalent paths. Where two fragments meet, a constant is per site, and is to be multiplied by both coverages. The adsorbate's atoms vibrate harmonically on a rigid slab, with imaginary modes and those under 50 cm⁻¹ raised to that, which understates the entropy of what is loosely bound. They leave out the layer's own vibrations and the entropy of its arrangements. The products apart have no energy here, so no rise to them is counted.", "°C": [200, 300, 400], "forward": {"rev-vdW-DF2_zero_point_change_to_the_top_eV": -0.03, "rev-vdW-DF2_prefactor_over_the_top_at_300_°C_per_s": "2.0e+12", "log10_rate_constant_per_s": {"rev-vdW-DF2": [9.1, 9.7, 10.1], "r²SCAN+rVV10": [10.7, 11.0, 11.3], "optB88-vdW": [8.0, 8.8, 9.4], "RPBE": [5.0, 6.3, 7.3], "range": [5.7, 4.7, 4.0], "range_without_RPBE": [2.7, 2.2, 1.9]}}, "from_the_gas": {"about": "Of an ideal gas that is trapped at every collision, and then either leaves or takes this step, on 15 sites a nm². It assumes a free way to where the path begins, which may be a ready hole in the layer, so the real chance may be orders of magnitude lower.", "collisions_per_site_and_s_at_10_Pa": [5000.0, 4600.0, 4200.0], "log10_chance_per_collision_if_the_way_in_is_free": {"rev-vdW-DF2": [0.0, -0.1, -0.6], "r²SCAN+rVV10": [0.0, 0.0, 0.0], "optB88-vdW": [0.0, 0.0, 0.0], "RPBE": [-20.1, -17.6, -15.8], "range": [20.1, 17.6, 15.8], "range_without_RPBE": [0.0, 0.1, 0.6]}}}, "in_rev-vdW-DF2": {"apart": {"Rh(acac)(CO)2*": "it lies clear of the slab"}, "along_the_path": {"before": {"eV_against_the_top_on_the_structures_mesh": -0.12, "parting_Rh1–C16_Å": 2.01, "bonded": "Rh to 3 Rh; C to 1 Rh; Rh to a spectator's O"}, "top": {"eV_against_the_top_on_the_structures_mesh": 0.0, "parting_Rh1–C16_Å": 2.51, "bonded": "Rh to 3 Rh; C to 1 Rh; Rh to a spectator's O"}, "after": {"eV_against_the_top_on_the_structures_mesh": -0.35, "parting_Rh1–C16_Å": 3.29, "bonded": "Rh to 3 Rh; C to 3 Rh; Rh to a spectator's O"}}, "at_the_top": {"bonds_to_the_slab_Å": {"Rh1–Rh(s)": [2.66, 2.82, 2.97], "C16–Rh(s)": [1.89]}, "own_bonds_Å": {"C2–C6": 1.5, "Rh1–O7": 2.09, "C6–O7": 1.28, "C6–C8": 1.41, "C8–C10": 1.4, "C10–C11": 1.5, "Rh1–O15": 2.03, "C10–O15": 1.29, "Rh1–C16": 2.51, "C16–O17": 1.16, "Rh1–C18": 1.88, "C18–O19": 1.15}, "bader_charge_e": 0.59, "bader_charges_e": {"Rh1": 0.94, "C2": 0.02, "C6": 0.75, "O7": -1.02, "C8": -0.02, "C10": 0.71, "C11": 0.03, "O15": -1.0, "C16": 0.95, "O17": -1.05, "C18": 1.05, "O19": -1.07}, "work_function_eV": {"the_layer_alone": 6.56, "with_it": 5.48}, "wavenumbers_cm-1": "130i 31 47 51 60 77 88 99 105 106 114 148 159 186 207 241 254 262 282 374 414 431 448 457 492 512 539 602 644 675 768 927 932 998 1006 1009 1013 1173 1243 1337 1341 1370 1402 1413 1425 1432 1491 1521 1965 2042 2941 2956 3019 3023 3060 3063 3123", "to_the_nearest_spectators_Å": ["Rh1–O(l) 2.01", "C16–O(l) 2.76", "H5–O(l) 2.79"], "structure_Å": "Rh1 0.00 0.00 2.20; C2 2.67 2.25 4.69; H3 1.94 2.94 5.13; H4 3.44 1.98 5.43; H5 3.16 2.76 3.85; C6 1.98 1.04 4.14; O7 0.83 1.28 3.63; C8 2.61 -0.22 4.20; H9 3.57 -0.26 4.71; C10 2.09 -1.42 3.72; C11 2.75 -2.73 4.04; H12 2.18 -3.24 4.83; H13 3.78 -2.57 4.39; H14 2.76 -3.38 3.15; O15 1.02 -1.56 3.01; C16 -1.26 2.15 1.89; O17 -1.38 2.81 2.83; C18 -1.55 -0.52 3.13; O19 -2.41 -0.93 3.76; Rh(s) -0.44 -1.13 -0.17; Rh(s) -1.59 1.28 0.25; Rh(s) 0.96 1.18 -0.35; O(l) 1.74 0.36 1.25; O(l) -3.17 0.35 1.05; O(l) 3.52 2.64 1.08"}}, "notes": ["Rh(acac)(CO)2* is bound differently on the clean face (Rh to 3 Rh; C to 1 Rh (×4); O to 1 Rh), so the two faces' values are of unlike states.", "In RPBE the reactant lies above the free molecule at this structure, so barriers and rates from that state mean little there."], "doubts": ["The barrier to getting through the layer from the gas has no estimate here, and may be what limits this step."], "run_times": ["a search for a fragment's layers with the learned potential PET-MAD (133 atoms): 1,316 s on 16 vCPUs (AMD EPYC).", "anneals by molecular dynamics, and relaxations with a learned potential, and not DFT (116 atoms): 147 s on one shared H100.", "relaxations with a learned potential, and not DFT (116 atoms): 1 s on one shared H100.", "rev-vdW-DF2 relaxation of a slab in our DFT code, 5 runs (116 atoms): 80 to 209 s each on 16 vCPUs (AMD EPYC).", "rev-vdW-DF2 single point on a slab in our DFT code, with a search for lower electronic states, 4 runs (116 to 135 atoms): 46 to 1,469 s each on 16 vCPUs (AMD EPYC).", "a search for a fragment's poses with the learned potential PET-MAD (119 atoms): 940 s on 16 vCPUs (AMD EPYC).", "a search for a step's saddles with the learned potential PET-MAD, 2 runs (119 to 135 atoms): 701 to 5,005 s each on 16 vCPUs (AMD EPYC).", "a search for a fragment's poses among spectators with the learned potential PET-MAD (135 atoms): 719 s on 16 vCPUs (AMD EPYC).", "rev-vdW-DF2 search for a saddle and its ends in our DFT code, with the learned potential PET-MAD choosing the steps (135 atoms): 3,998 s on 16 vCPUs (AMD EPYC).", "r²SCAN+rVV10 single point on a slab in our DFT code, with a search for lower electronic states, 2 runs (116 to 135 atoms): 272 to 487 s each on 16 vCPUs (AMD EPYC).", "optB88-vdW single point on a slab in our DFT code, with a search for lower electronic states, 2 runs (116 to 135 atoms): 91 to 173 s each on 16 vCPUs (AMD EPYC).", "RPBE single point on a slab in our DFT code, with a search for lower electronic states, 2 runs (116 to 135 atoms): 90 to 137 s each on 16 vCPUs (AMD EPYC, Intel Xeon).", "rev-vdW-DF2 force constants of an adsorbate by finite differences in our DFT code, 4 runs (135 atoms): 1,274 to 1,615 s each on 16 vCPUs (AMD EPYC)."]}